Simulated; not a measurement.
{"formula": "Sr2Ru2BP2", "space_group": "C2/m", "property": "electric field gradients and quadrupole couplings", "method": {"name": "r²SCAN", "program": "dft", "known_error": "In our tests on 74 crystals, 83 quadrupole couplings of various elements lay typically 10% from the measured ones, and within 25% four times in five, though small ones can be far off."}, "notes": ["The gradients are for atoms at rest. Vzz is the tensor's principal value of largest size. A coupling is the size of eQVzz/h, for the isotope's tabulated quadrupole moment Q (Stone, IAEA, INDC(NDS)-0833, 2021)."], "caution": "Some of these results are doubtful; see the notes after them.", "structure": {"cell": {"a": 11.311, "b": 4.073, "c": 7.237, "beta": 124.82}, "sites": [["Sr", "4i", 0.437, 0, 0.6771], ["Ru", "4i", 0.1949, 0, 0.0756], ["B", "2a", 0, 0, 0], ["P", "4i", 0.1967, 0, 0.7542]], "relaxed_in": "r²SCAN", "starting_structure": "a calculated one from the Alexandria database"}, "values": {"sites": {"Sr": {"Vzz_1e21_V_per_m2": 3.27, "asymmetry": 0.14, "isotope": "87Sr", "quadrupole_coupling_size_MHz": 24.2, "highest_NQR_line_MHz": 4.02}, "Ru": {"Vzz_1e21_V_per_m2": 4.17, "asymmetry": 0.09, "isotope": "101Ru", "quadrupole_coupling_size_MHz": 46.4, "highest_NQR_line_MHz": 13.9}, "B": {"Vzz_1e21_V_per_m2": -2.08, "asymmetry": 0.23, "Vzz_axis": "towards a neighbouring Ru", "isotope": "11B", "quadrupole_coupling_size_MHz": 2.04, "highest_NQR_line_MHz": 1.03}, "P": {"Vzz_1e21_V_per_m2": 2.95, "asymmetry": 0.18}}}, "ground_state": {"method": "r²SCAN", "program": "dft", "energy_above_hull_meV_per_atom": 52, "magnetic_order": "none"}, "notes_on_the_results": {"notes": ["By Löwdin's projections, B's p orbital along the axis of Vzz holds 0.86 electrons, and the two across it 0.73 each on average. These counts move charge from anions to cations, so they compare only between sites with like neighbours, and to about 0.03 electron. In our tests an imbalance of under 0.2 electron followed the gradient poorly.", "At Sr, Ru and P, a coarser mesh of k-points may change the gradient by up to a quarter, or by 0.04 × 10²¹ V/m² where it is small."]}, "run_times": {"this_property": ["r²SCAN single point with electric field gradients, 2 runs (7 atoms): 13 s (1,536 k-points) and 27 s (3,267 k-points) on 16 vCPUs (AMD EPYC).", "r²SCAN single point (7 atoms, 672 k-points): 12 s on 16 vCPUs (AMD EPYC).", "Together these used 14 vCPU-minutes."]}}